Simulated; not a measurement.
{"formula": "NaZnScCl6", "space_group": "P-31c", "property": "relaxed structure and formation energy", "method": {"name": "r²SCAN+rVV10", "program": "dft"}, "notes": ["A learned potential took the relaxation's first steps, and DFT finished it. No distortion of lower symmetry was looked for, except any that an order of spins or orbitals brings, so the crystal may be unstable against one.", "The hull is built from a list of measured and predicted phases of these elements, in the same method. Most of those were relaxed by a learned potential and then loosely by DFT, which in a few left the potential's cell as it was.", "In our tests the cohesive energies of 22 transition metals missed by 0.4 eV per atom on average, and a compound carries its elements' errors in proportion.", "The formation energy is relative to bcc Na, hcp Zn, hcp Sc (ferromagnetic in r²SCAN+rVV10, unlike the real metal; the moments lower that metal by about 40 meV per Sc atom) and Cl₂ molecules.", "Our list of phases has no other structure of this formula, so none was compared.", "The gap of a halide in r²SCAN+rVV10 is typically 25 to 35% too narrow, by our tests."], "values": {"formation_energy_eV_per_atom": -2.063, "energy_above_hull_meV_per_atom": 9, "cohesive_energy_eV_per_atom": 3.72, "band_gap_eV": 4.19, "gap_is_direct": true, "least_direct_gap_eV": 4.19, "density_g_per_cm3": 2.75, "volume_Å3_per_atom": 23.25, "magnetic_order": "none", "dimensions_of_bonding": 3, "is_polar": false, "nearest_neighbours_Å": {"Zn–Cl": 2.46, "Sc–Cl": 2.49, "Na–Cl": 2.79}, "neighbours": {"Na": "6 Cl at 2.79 Å [NaCl₆ octahedron]", "Zn": "6 Cl at 2.46 Å [ZnCl₆ octahedron, angles 85 to 94°]", "Sc": "6 Cl at 2.49 Å [ScCl₆ octahedron, angles 84 to 94°]", "Cl": "1 Zn at 2.46 Å, 1 Sc at 2.49 Å and 1 Na at 2.79 Å"}, "shortest_distances_of_other_pairs_Å": {"Zn–Sc": 3.65}, "lowest_mixture_of_other_formulas": [{"formula": "ScCl3", "space_group": "R-3", "share_of_atoms": 0.444, "formation_energy_eV_per_atom": -2.51, "structure_is_from": "the Materials Project"}, {"formula": "Na2ZnCl4", "space_group": "Pnma", "share_of_atoms": 0.389, "formation_energy_eV_per_atom": -1.849, "structure_is_from": "the Materials Project"}, {"formula": "ZnCl2", "space_group": "P4_2/nmc", "share_of_atoms": 0.167, "formation_energy_eV_per_atom": -1.424, "structure_is_from": "the Materials Project"}], "energy_above_that_mixture_meV_per_atom": 9}, "structure": {"cell": {"a": 6.33, "c": 12.062}, "sites": [["Na", "2b", 0, 0, 0], ["Zn", "2c", "1/3", "2/3", 0.25], ["Sc", "2d", "2/3", "1/3", 0.25], ["Cl", "12i", 0.0039, 0.3609, 0.1335]], "relaxed_in": "r²SCAN+rVV10", "before_relaxation": {"source": "a calculated one from the Alexandria database", "space_group": "P-31c", "cell": {"a": 6.433, "c": 12.588}, "sites": [["Na", "2b", 0, 0, 0], ["Zn", "2c", "1/3", "2/3", 0.25], ["Sc", "2d", "2/3", "1/3", 0.25], ["Cl", "12i", 0.0018, 0.3634, 0.1372]]}}, "notes_on_the_results": {"notes": ["Through its 6 Cl, Na shares corners with 6 Zn and 6 Sc. Through its 6 Cl, Zn shares edges with 3 Sc, and corners with 6 Na. Through its 6 Cl, Sc shares edges with 3 Zn, and corners with 6 Na.", "No moments survive from a start with parallel spins.", "The band gap is direct, at Γ. The valence bands are as high at a point near k = (0.29, −0.14, 0.42), to within 0.01 eV. Here k is in the reciprocal axes of the conventional cell."], "on_the_method": {"known_error": "On compounds with a large volume per atom in our tests, it missed measured formation enthalpies by 0.06 eV per atom and volumes by 1.7% on average. Its competing phases and elements may have used any of our builds. Put on one zero, their energies agreed within 0.13 meV per atom in nine of ten, but about one magnetic run in fifty ended in another state."}}, "run_times": {"relaxation_and_ground_state": ["The learned potential PET-MAD, first guess at the structure, which DFT may not use (18 atoms): 9 s on 4 vCPUs (AMD EPYC).", "r²SCAN+rVV10 single point (18 atoms, 32 k-points, spin-polarised): 24 s on 4 vCPUs (Intel Xeon).", "r²SCAN+rVV10 single point (18 atoms, 108 k-points): 8 s on 16 vCPUs (Intel Xeon).", "r²SCAN+rVV10 relaxation (18 atoms, 32 k-points, 6 steps): 8 s on 16 vCPUs (Intel Xeon).", "r²SCAN+rVV10 single point with band energies, 2 runs (18 atoms, 32 k-points): 7 s (bands at 27 k-points) and 12 s (bands at 39 k-points) on 16 vCPUs (Intel Xeon).", "Together these used 12 vCPU-minutes."]}}